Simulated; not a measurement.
{"formula": "Cr5Rh6Zn", "space_group": "Immm", "property": "magnetic ground state among collinear orders", "method": {"name": "r²SCAN", "program": "dft", "known_error": "On metals of V to Ni other than oxides and halides in our tests, it told rightly whether a magnet has a net moment or is an antiferromagnet in 82 of 96, made strong magnets' net moments 14% too large on average, and gave moments to 13 of 22 that have no magnetic order. Its competing phases and elements may have used any of our builds. Put on one zero, their energies agreed within 0.13 meV per atom in nine of ten, but about one magnetic run in fifty ended in another state."}, "notes": ["The moments are spins alone, and a site's is that within a sphere whose radius is about 0.4 of its atom's shortest bond.", "A label such as Cr1 counts that element's sites, in the structure's order.", "Plain r²SCAN's moments in the antiferromagnetic metals that we tested were about right where the measured ones are large, but 1 to 2 μB too high where those are about 2 μB or less. Plain r²SCAN also gives moments, small or large, to many metals that have no magnetic order.", "r²SCAN's large moments on Cr made several metals' volumes over 5% too large in our tests."], "caution": "Some of these results are doubtful; see the notes after them.", "values": {"magnetic_order": "antiferromagnetic", "kind_of_order_is_decided_in_this_method": true, "net_moment_μB_per_formula_unit": 0.0, "site_moments_μB": {"Cr1": [2.82, -2.82], "Cr2": [2.84, -2.84], "Cr3": [2.88, -2.88]}, "list_of_orders": [{"order": "the ground state's order (spins opposed in all of the Cr1–Cr3 pairs at 2.72 Å, all of the Cr2–Cr3 pairs at 2.73 Å and none at 3.59 Å)", "energy_meV_per_magnetic_atom": -245}, {"order": "spins opposed in all of the Cr1–Cr3 pairs at 2.72 Å, all of the Cr2–Cr3 pairs at 2.73 Å and all at 3.59 Å", "energy_meV_per_magnetic_atom": -164}, {"order": "spins opposed in all of the Cr1–Cr3 pairs at 2.72 Å, none of the Cr2–Cr3 pairs at 2.73 Å and none at 3.59 Å", "energy_meV_per_magnetic_atom": -126}, {"order": "parallel spins", "energy_meV_per_magnetic_atom": 0}]}, "structure": {"cell": {"a": 3.883, "b": 7.18, "c": 11.67}, "sites": [["Cr", "2a", 0, 0, 0], ["Cr", "4i", 0, 0, 0.3283], ["Cr", "4j", 0.5, 0, 0.1634], ["Rh", "4h", 0, 0.2435, 0.5], ["Rh", "8l", 0, 0.2527, 0.1662], ["Zn", "2d", 0.5, 0, 0.5]], "relaxed_in": "r²SCAN", "starting_structure": "a calculated one from the Alexandria database"}, "ground_state": {"method": "r²SCAN", "program": "dft", "energy_above_hull_meV_per_atom": null}, "notes_on_the_results": {"notes": ["By their coarse meshes of k-points, the list's energies can be several meV off.", "Spins are opposed in all of the Cr1–Cr3 pairs at 2.72 Å and in all of the Cr2–Cr3 pairs at 2.73 Å. The spins form alternating (100) layers, 1.9 Å apart.", "This is the lowest state found from 34 collinear starts. The list's distances and energies, per Cr, are from rougher runs with fewer k-points, on one structure close to the final one. With the two compared states relaxed and with the full k-points, this state lies 171 meV per Cr below parallel spins. The list leaves out further states, from −104 up."]}}